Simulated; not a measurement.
{"formula": "CaAlAtO6", "space_group": "P-31c", "property": "spin–orbit splittings at the band edges", "method": {"name": "r²SCAN with spin–orbit coupling", "program": "dft", "known_error": "In our tests on 11 semiconductors with no atom heavier than tellurium, r²SCAN's split-off energies were typically 5% under the measured ones (in Carrier and Wei, arXiv:cond-mat/0403409), while its gaps are usually too narrow, and its spin splittings have had only one test against measurement (Sakano et al., arXiv:1205.3005)."}, "notes": ["The bands, and so the gap, were made self-consistent with spin–orbit coupling, with no atom moved.", "The crystal has an inversion, which with time reversal keeps every level twofold, so no band's spins are split.", "The remaining notes are on the crystal's structure and ground state.", "Nearly all the compounds of At from which the hull is built are copies of like elements' compounds, so a missing competing phase is likelier than usual.", "Spin–orbit coupling, left out unless a result names it, is strong in At. In our r²SCAN tests it raised four astatides' formation energies by 0.2 eV per At atom, lowered KAtF₄'s by as much, and narrowed the astatides' gaps by up to 0.9 eV.", "The gap in r²SCAN is typically 20 to 30% too narrow, by our tests."], "structure": {"cell": {"a": 5.135, "c": 10.161}, "sites": [["Ca", "2b", 0, 0, 0], ["Al", "2c", "1/3", "2/3", 0.25], ["At", "2d", "2/3", "1/3", 0.25], ["O", "12i", 0.0118, 0.377, 0.1431]], "relaxed_in": "r²SCAN", "starting_structure": "a guess, made by putting other elements into another crystal's structure, with its cell estimated from like compounds, by learned potentials and a fit to DFT's volumes"}, "values": {"r²SCAN_gap_without_the_coupling_eV": 1.91, "r²SCAN_gap_with_the_coupling_eV": 1.96, "valence_top_at": "H", "conduction_bottom_at": "Γ", "valence_spin_splitting_meV": 0, "valence_spin_splitting_coefficient_α_eV_Å": 0, "conduction_spin_splitting_meV": 0, "conduction_spin_splitting_coefficient_α_eV_Å": 0}, "ground_state": {"method": "r²SCAN", "program": "dft", "energy_above_hull_meV_per_atom": 63, "magnetic_order": "none"}, "notes_on_the_results": {"notes": ["Without the coupling, neither edge is a threefold level that lies clear of the other bands, so no split-off energy is given."]}, "run_times": {"this_property": ["r²SCAN+SOC single point with band energies (18 atoms, 48 k-points, with a search for the band edges over many further k-points): 5.9 min on 16 vCPUs (Intel Xeon)."]}}